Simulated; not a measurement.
{"film": "amorphous In–Ga–Zn oxide (In:Ga:Zn = 3:1:1)", "defect": "none", "method": "Plane-wave PAW DFT in VASP 6.6.1, with the potentials In_d, Ga_d_GW, Zn, O and H, at 450 eV, in a periodic amorphous cell of about 72 metal atoms, made self-consistent at the one k-point (¼, ¼, ¼). Each run begins with a rough one in PBEsol, which in a charged cell gives a BRMIX warning, as it starts from neutral atoms. Every run is a single point at a structure that r²SCAN relaxed in our DFT code, in a cell that a learned potential had quenched. The O K edge is the absorption of X-rays by one O's 1s electron, in the dipole approximation, as the mean of three polarisations. The cell is made self-consistent, without spin, with a whole 1s electron or half of one taken from that O and from the cell, in the meta-GGA r²SCAN or LAK. With that density held, the empty levels are found at four special k-points. A line's energy is its level, plus the cost in total energy of the whole hole in the same functional, plus one constant for each method, which puts crystalline ZnO's highest peak at 537.6 eV, the median of seven published spectra, which span 1.1 eV. Lines are Gaussians, 1 eV wide at half height, and there are no vibrations or excitations of a second electron. Everything is for 528 to 548 eV. The edge is where the cross-section first reaches 0.25 Mb, the mean energy is weighted by it, and a peak is a maximum that stands out by 3% of the highest. An initial-state shift is the depth of r²SCAN's 1s level with no hole, less the mean in the perfect cell. The O were drawn at random. In, Ga and Zn count as bonded to O within 2.65, 2.35 and 2.5 Å, and to H within 2.45, 2.2 and 2.25, and H to O within 1.3.", "film's_making": "The film is modelled by 8 cubic, periodic and stoichiometric cells of 168 atoms, with no surface and no hydrogen of their own. A learned potential cooled each from a melt, at 10 K/ps from 1,900 to 700 K, at no pressure. r²SCAN relaxed the cells to zero pressure, though a cube keeps a shear stress of about 1 GPa, and aged them: it put a vacancy (neutral, and +2) or a proton at each O, or a hydride beside each metal atom, relaxed, undid that and relaxed again, and kept any form that was over 0.04 eV lower with no O–O or metal–metal bond. A wider search can still find lower ones. A sputtered or ALD film isn't made so, and its structure may differ.", "known_errors": "At three sites in r²SCAN with a whole hole, a 3×3×3 mesh in place of the four k-points changed the cross-section by 1% on average, and moved the edge and peaks by at most 0.1 eV, though a faint peak can come or go. No larger cell was tried, and no second code has repeated a spectrum.", "lab_check": "Six measured peaks of crystalline β-Ga₂O₃, In₂O₃ and Mg(OH)₂ were compared with our nearest ones. On the scale that we had fixed beforehand, from the highest peaks of ZnO and MgO, r²SCAN's with a whole hole were 1.0 eV off on average, or 30% of the peaks' spacing, which misses our bar of 15%. That matched different peaks of MgO, so after seeing the spectra we set the scale here on ZnO alone. On it the miss is 0.5 eV (15%) with a whole hole in either functional, which is no fresh test. Half a hole does as well on the oxides, but gives no separate first peak in the hydroxide. The heights weren't checked, and we found no measured spectrum of a film like these or of a defect.", "series": "O K edges: perfect cells of amorphous In–Ga–Zn oxide (In:Ga:Zn = 3:1:1)", "cell": {"name": "cell 8", "atoms": "In42 Ga14 Zn14 O98", "side_Å": 12.97, "film's_density_g/cm³": 6.27}, "atoms": [{"O": "atom 95", "neighbours_(and_how_many_O_each_metal_has)": "Zn at 2.01 Å (5 O), Zn at 2.07 Å (4 O), In at 2.11 Å (5 O), Zn at 2.13 Å (5 O)", "initial-state_shift_in_r²SCAN_eV": -0.31, "cross-section_in_Mb_at_every_0.5_eV_from_528_eV": {"r²SCAN, whole hole": "0.00 0.00 0.00 0.00 0.02 0.05 0.12 0.21 0.33 0.49 0.72 0.95 1.10 1.03 0.96 0.90 0.79 0.65 0.57 0.60 0.61 0.60 0.60 0.57 0.53 0.48 0.42 0.40 0.40 0.39 0.38 0.38 0.42 0.43 0.40 0.41 0.46 0.48 0.44 0.41 0.39"}, "peaks_in_eV_(and_Mb)": {"r²SCAN, whole hole": "534.0 (1.11), 537.9 (0.61), 544.3 (0.44), 546.4 (0.48)", "r²SCAN, half a hole": "534.5 (1.15), 538.5 (0.78), 543.8 (0.51), 546.2 (0.53)", "LAK, whole hole": "533.8 (1.07), 544.3 (0.44), 546.3 (0.47)"}, "edge_eV": {"r²SCAN, whole hole": 531.66, "r²SCAN, half a hole": 531.57, "LAK, whole hole": 531.6}, "mean_energy_eV": {"r²SCAN, whole hole": 538.59, "r²SCAN, half a hole": 538.74, "LAK, whole hole": 538.52}}, {"O": "atom 147", "neighbours_(and_how_many_O_each_metal_has)": "Ga at 1.92 Å (5 O), In at 2.08 Å (4 O), Zn at 2.09 Å (5 O), In at 2.22 Å (6 O)", "initial-state_shift_in_r²SCAN_eV": 0.53, "cross-section_in_Mb_at_every_0.5_eV_from_528_eV": {"r²SCAN, whole hole": "0.00 0.00 0.00 0.00 0.00 0.01 0.03 0.11 0.25 0.40 0.51 0.63 0.77 0.90 1.13 1.10 0.85 0.83 0.94 0.99 0.89 0.74 0.62 0.51 0.43 0.42 0.43 0.46 0.50 0.50 0.45 0.40 0.34 0.29 0.27 0.28 0.28 0.28 0.28 0.29 0.32"}, "peaks_in_eV_(and_Mb)": {"r²SCAN, whole hole": "535.2 (1.17), 537.4 (0.99), 542.2 (0.50)", "r²SCAN, half a hole": "535.0 (1.11), 537.5 (1.26), 542.0 (0.61)", "LAK, whole hole": "535.2 (1.17), 537.3 (0.94), 542.3 (0.50)"}, "edge_eV": {"r²SCAN, whole hole": 532.0, "r²SCAN, half a hole": 531.89, "LAK, whole hole": 531.95}, "mean_energy_eV": {"r²SCAN, whole hole": 538.44, "r²SCAN, half a hole": 538.73, "LAK, whole hole": 538.43}}, {"O": "atom 158", "neighbours_(and_how_many_O_each_metal_has)": "In at 2.11 Å (5 O), In at 2.16 Å (5 O), In at 2.26 Å (5 O), In at 2.52 Å (6 O)", "initial-state_shift_in_r²SCAN_eV": 0.21, "cross-section_in_Mb_at_every_0.5_eV_from_528_eV": {"r²SCAN, whole hole": "0.00 0.00 0.00 0.00 0.02 0.08 0.24 0.51 0.81 1.04 1.07 0.81 0.58 0.46 0.47 0.53 0.54 0.52 0.51 0.60 0.78 0.82 0.74 0.69 0.64 0.56 0.47 0.39 0.34 0.31 0.32 0.33 0.34 0.34 0.31 0.29 0.32 0.34 0.33 0.34 0.36"}, "peaks_in_eV_(and_Mb)": {"r²SCAN, whole hole": "532.8 (1.09), 538.3 (0.83), 544.3 (0.35)", "r²SCAN, half a hole": "532.7 (1.28), 535.6 (0.63), 538.4 (0.95)", "LAK, whole hole": "532.8 (1.04), 535.7 (0.53), 538.3 (0.79), 544.2 (0.35)"}, "edge_eV": {"r²SCAN, whole hole": 531.03, "r²SCAN, half a hole": 530.92, "LAK, whole hole": 530.93}, "mean_energy_eV": {"r²SCAN, whole hole": 538.07, "r²SCAN, half a hole": 538.11, "LAK, whole hole": 538.06}}, {"O": "atom 101", "neighbours_(and_how_many_O_each_metal_has)": "Ga at 1.84 Å (4 O), In at 2.17 Å (6 O), In at 2.19 Å (6 O)", "initial-state_shift_in_r²SCAN_eV": 0.14, "cross-section_in_Mb_at_every_0.5_eV_from_528_eV": {"r²SCAN, whole hole": "0.00 0.00 0.00 0.00 0.00 0.01 0.03 0.09 0.20 0.38 0.66 1.04 1.25 1.17 0.95 0.75 0.73 0.86 0.89 0.82 0.78 0.71 0.62 0.58 0.50 0.43 0.39 0.36 0.33 0.30 0.28 0.26 0.26 0.25 0.25 0.27 0.26 0.25 0.26 0.28 0.29"}, "peaks_in_eV_(and_Mb)": {"r²SCAN, whole hole": "534.1 (1.25), 536.8 (0.90)", "r²SCAN, half a hole": "534.4 (1.15), 537.7 (1.09)", "LAK, whole hole": "534.1 (1.25), 536.9 (0.85)"}, "edge_eV": {"r²SCAN, whole hole": 532.17, "r²SCAN, half a hole": 532.21, "LAK, whole hole": 532.18}, "mean_energy_eV": {"r²SCAN, whole hole": 537.98, "r²SCAN, half a hole": 538.28, "LAK, whole hole": 537.96}}, {"O": "atom 116", "neighbours_(and_how_many_O_each_metal_has)": "In at 2.03 Å (6 O), In at 2.05 Å (6 O), In at 2.10 Å (6 O)", "initial-state_shift_in_r²SCAN_eV": -0.67, "cross-section_in_Mb_at_every_0.5_eV_from_528_eV": {"r²SCAN, whole hole": "0.00 0.00 0.00 0.01 0.02 0.05 0.12 0.26 0.50 0.82 0.94 0.76 0.58 0.59 0.73 0.72 0.60 0.47 0.47 0.61 0.70 0.69 0.64 0.58 0.60 0.64 0.61 0.60 0.59 0.49 0.38 0.34 0.34 0.34 0.36 0.36 0.35 0.32 0.31 0.33 0.37"}, "peaks_in_eV_(and_Mb)": {"r²SCAN, whole hole": "532.9 (0.94), 535.2 (0.75), 538.1 (0.70), 540.5 (0.64)", "r²SCAN, half a hole": "533.1 (0.94), 535.2 (0.82), 538.5 (0.77), 541.5 (0.82)", "LAK, whole hole": "532.9 (0.90), 535.0 (0.71), 538.1 (0.67), 540.5 (0.62)"}, "edge_eV": {"r²SCAN, whole hole": 531.48, "r²SCAN, half a hole": 531.4, "LAK, whole hole": 531.44}, "mean_energy_eV": {"r²SCAN, whole hole": 538.56, "r²SCAN, half a hole": 538.73, "LAK, whole hole": 538.53}}, {"O": "atom 137", "neighbours_(and_how_many_O_each_metal_has)": "Ga at 1.85 Å (4 O), In at 2.08 Å (6 O), In at 2.14 Å (5 O), In at 2.59 Å (5 O)", "initial-state_shift_in_r²SCAN_eV": 0.52, "cross-section_in_Mb_at_every_0.5_eV_from_528_eV": {"r²SCAN, whole hole": "0.00 0.00 0.00 0.00 0.00 0.00 0.01 0.04 0.12 0.30 0.58 0.93 1.17 1.13 0.95 0.72 0.63 0.76 0.88 0.89 0.87 0.75 0.63 0.58 0.58 0.58 0.54 0.46 0.36 0.33 0.32 0.28 0.25 0.24 0.26 0.29 0.30 0.30 0.32 0.33 0.34"}, "peaks_in_eV_(and_Mb)": {"r²SCAN, whole hole": "534.1 (1.18), 537.5 (0.89)", "r²SCAN, half a hole": "534.5 (1.06), 537.7 (1.08)", "LAK, whole hole": "534.1 (1.17), 537.3 (0.86)"}, "edge_eV": {"r²SCAN, whole hole": 532.38, "r²SCAN, half a hole": 532.3, "LAK, whole hole": 532.36}, "mean_energy_eV": {"r²SCAN, whole hole": 538.38, "r²SCAN, half a hole": 538.65, "LAK, whole hole": 538.36}}, {"O": "atom 99", "neighbours_(and_how_many_O_each_metal_has)": "Zn at 1.91 Å (4 O), Zn at 2.04 Å (5 O), In at 2.11 Å (5 O), In at 2.24 Å (6 O)", "initial-state_shift_in_r²SCAN_eV": -0.31, "cross-section_in_Mb_at_every_0.5_eV_from_528_eV": {"r²SCAN, whole hole": "0.00 0.00 0.00 0.00 0.01 0.03 0.08 0.14 0.24 0.43 0.71 0.94 1.04 0.95 0.92 0.88 0.82 0.77 0.67 0.57 0.50 0.53 0.58 0.57 0.59 0.62 0.60 0.54 0.47 0.44 0.41 0.35 0.33 0.35 0.38 0.40 0.39 0.36 0.36 0.39 0.41"}, "peaks_in_eV_(and_Mb)": {"r²SCAN, whole hole": "533.9 (1.04), 540.5 (0.62), 545.6 (0.40)", "r²SCAN, half a hole": "533.9 (1.04), 535.8 (1.03), 540.8 (0.77), 545.1 (0.47)", "LAK, whole hole": "533.8 (1.05), 540.6 (0.61)"}, "edge_eV": {"r²SCAN, whole hole": 532.04, "r²SCAN, half a hole": 531.93, "LAK, whole hole": 531.99}, "mean_energy_eV": {"r²SCAN, whole hole": 538.62, "r²SCAN, half a hole": 538.82, "LAK, whole hole": 538.58}}, {"O": "atom 79", "neighbours_(and_how_many_O_each_metal_has)": "Zn at 1.98 Å (5 O), Zn at 2.08 Å (6 O), In at 2.14 Å (5 O), In at 2.18 Å (5 O)", "initial-state_shift_in_r²SCAN_eV": -0.25, "cross-section_in_Mb_at_every_0.5_eV_from_528_eV": {"r²SCAN, whole hole": "0.00 0.00 0.00 0.00 0.01 0.05 0.13 0.25 0.41 0.61 0.71 0.73 0.80 0.77 0.67 0.69 0.76 0.84 0.88 0.82 0.76 0.67 0.56 0.51 0.50 0.48 0.49 0.55 0.57 0.55 0.49 0.41 0.35 0.31 0.29 0.31 0.34 0.34 0.31 0.31 0.32"}, "peaks_in_eV_(and_Mb)": {"r²SCAN, whole hole": "534.1 (0.81), 536.9 (0.88), 541.9 (0.57), 546.2 (0.34)", "r²SCAN, half a hole": "534.1 (0.81), 536.7 (0.98), 542.3 (0.69), 545.8 (0.41)", "LAK, whole hole": "534.1 (0.79), 536.8 (0.83), 542.0 (0.56), 546.2 (0.35)"}, "edge_eV": {"r²SCAN, whole hole": 531.49, "r²SCAN, half a hole": 531.23, "LAK, whole hole": 531.46}, "mean_energy_eV": {"r²SCAN, whole hole": 538.48, "r²SCAN, half a hole": 538.65, "LAK, whole hole": 538.46}}], "mean_spectrum_of_those_atoms": {"cross-section_in_Mb_at_every_0.5_eV_from_528_eV": {"r²SCAN, whole hole": "0.00 0.00 0.00 0.00 0.01 0.04 0.09 0.20 0.36 0.56 0.74 0.85 0.91 0.88 0.85 0.79 0.71 0.71 0.73 0.74 0.74 0.69 0.62 0.57 0.55 0.53 0.49 0.47 0.45 0.41 0.38 0.35 0.33 0.32 0.31 0.33 0.34 0.33 0.33 0.34 0.35", "r²SCAN, half a hole": "0.00 0.00 0.00 0.01 0.03 0.07 0.13 0.23 0.39 0.58 0.72 0.83 0.88 0.90 0.92 0.87 0.83 0.84 0.86 0.90 0.91 0.87 0.81 0.75 0.71 0.67 0.63 0.59 0.56 0.52 0.47 0.43 0.40 0.38 0.38 0.39 0.38 0.37 0.38 0.39 0.39", "LAK, whole hole": "0.00 0.00 0.00 0.00 0.01 0.04 0.11 0.22 0.36 0.56 0.73 0.85 0.91 0.86 0.83 0.76 0.69 0.68 0.69 0.70 0.70 0.65 0.59 0.55 0.52 0.50 0.47 0.46 0.44 0.41 0.38 0.34 0.33 0.32 0.31 0.32 0.33 0.33 0.32 0.33 0.34"}, "peaks_in_eV_(and_Mb)": {"r²SCAN, whole hole": "534.0 (0.91), 537.7 (0.74)", "r²SCAN, half a hole": "534.9 (0.92), 537.8 (0.91)", "LAK, whole hole": "534.0 (0.91)"}, "edge_eV": {"r²SCAN, whole hole": 531.66, "r²SCAN, half a hole": 531.56, "LAK, whole hole": 531.63}, "mean_energy_eV": {"r²SCAN, whole hole": 538.39, "r²SCAN, half a hole": 538.59, "LAK, whole hole": 538.37}}, "run_times": ["r²SCAN ground state, with core levels and field gradients, in VASP (168 atoms): 690 s on 16 vCPUs (AMD EPYC).", "r²SCAN single point with a core hole, and its absorption at that density, in VASP, 8 runs (168 atoms): 1,601 to 3,248 s each on 16 vCPUs (AMD EPYC, Intel Xeon).", "r²SCAN single point with half a core hole, and its absorption at that density, in VASP, 8 runs (168 atoms): 2,222 to 3,124 s each on 16 vCPUs (AMD EPYC, Intel Xeon).", "LAK single point with a core hole, and its absorption at that density, in VASP, 8 runs (168 atoms): 2,136 to 3,685 s each on 16 vCPUs (AMD EPYC, Intel Xeon).", "LAK ground state, with core levels and field gradients, in VASP (168 atoms): 721 s on 16 vCPUs (Intel Xeon)."]}